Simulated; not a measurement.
{"step": "MoO2Cl2* → MoOCl2* + O*", "covered_by": "CO*, 8 in the cell, or 7.1 a nm²", "face": "Mo(110)", "about": "Part of a network of reactions for the thermal atomic layer deposition of Mo on itself. The slab was cut from the crystal at rev-vdW-DF2's lattice (a = 3.149 Å), and is 6.7 Å thick, with its lowest 50% of atoms held. In rev-vdW-DF2's tests of this slab with Cl, CO and an adatom, a finer k-mesh than the energies' moved an energy of adsorption by up to 0.03 eV (1.5%), a wider cell (where the site was the same) by 0.02 eV (0.8%), and more held layers by 0.02 eV (0.9%), where the percentages are of those energies' mean size. ", "method": "Plane-wave PAW DFT in our DFT code. rev-vdW-DF2 made the structures and vibrations, from starts that learned potentials proposed, and r²SCAN+rVV10, optB88-vdW and RPBE are single points on those structures. optB88-vdW is close kin to rev-vdW-DF2, so their agreement shows little. RPBE has no dispersion, so it binds large fragments too weakly, to the slab and to each other. A star marks what is adsorbed. Energies are electronic, with no zero-point energy unless they say so. PET-MAD ran with D3 dispersion. The slab is Mo64, with its lowest 32 atoms held, in a cell of 1.12 nm² by 22.5 Å, with a dipole correction. Its k-mesh is 2×2 shifted for structures and 3×3 for energies, which are extrapolated from a Gaussian smearing of 0.2 eV. Each energy had a search for lower electronic states. rev-vdW-DF2's also tested for a magnet, and the other methods have spin only where it found one. In a bond or a structure the slab's atoms are marked (s) and the layer's (l), and z is from the slab's highest atom under the layer alone. Atoms count as bonded within 1.22 times the sum of their covalent radii plus 0.1 Å, and hollows of different stacking aren't told apart. Wavenumbers are with the slab held still, so by the reduced mass the stretch of a bond to one of its atoms is too low, by up to about half where that atom is much the lighter. The layer is held still too, so the stretch of a heavy atom's bond to one of its light atoms can be several times too low. The layer's copies are spectators, and whatever the equation names is added to them. Every structure has that same count, which stay whole on the slab but are arranged anew, and its energy is taken against the layer alone, as its own search arranged it, which needn't be the lowest way. What is added can squeeze the spectators into the rest of a small cell, which can cost more than on a wide face at this coverage. Only a metal atom that is added, bare or in a complex, may bond to spectators, and not if one of its ligands is their like. Any other bond to one counts as another species, and so as another step. Whether such a layer would form, or last at a process's temperature, isn't tested here. Each reactant and product is at its lowest found, in a cell of its own with the whole layer. But MoO2Cl2* was sought by landing the free molecule, so a lower form may lie behind a barrier. A path may pass through such a form, and the values still count from the given one.", "the_layer_alone_in_rev-vdW-DF2": {"copies_by_their_bonds": {"C to 3 Mo": 8}}, "search": "The learned potential PET-MAD began 18 scans and 40 guesses with the bonds half made, tried tops in 64 further arrangements of the spectators, and refined the lowest. DFT tried 3 of its lowest paths, and a lower one may exist. Moves between sites, of the spectators too, are taken to be faster than the step.", "known_errors": ["Against 15 barriers of small molecules on Ru, Rh, Ir and NiAl, derived from measurements (three are those of functionals that match molecular beams, one of them RPBE), the mean absolute error was 0.41 eV (46% of the mean size) in rev-vdW-DF2, 0.50 (55%) in r²SCAN+rVV10, 0.35 (39%) in optB88-vdW and 0.16 (18%) in RPBE. On average rev-vdW-DF2 put the 7 from the gas 0.56 eV (77%) too low, the 5 splittings on the surface 0.29 eV (31%) too low and the 3 recombinations 0.28 eV (22%) too high. In rev-vdW-DF2, 29 differences between them of over 0.2 eV (0.87 on average) were 58% off, and 86% had the right sign. So rev-vdW-DF2 missed our pass mark (0.2 eV and 25%, with differences under 50% off and 85% right in sign). RPBE met it. Trends between faces are barely tested. No measured case had a halogen, a precursor or a large ligand, or was on Mo or a silicide.", "In all 26 whole reactions that were checked against tabulated enthalpies (of metal halides, carbonyls and RuO₄), all four methods put the way from the gaseous precursor to the film too far uphill, by a mean 1.6 to 1.9 eV a molecule (47% to 57% of the mean size). Their spread doesn't show this error, and how it's shared among the steps is unknown.", "That check is of clean faces. Among spectators only two values were checked, water's binding among O on Ru and CO's barrier to burning among O on Rh (with 0.44 of a layer, against the measured 0.5), and the mean absolute error was 0.18 eV (20% of the mean size) in rev-vdW-DF2, 0.33 (37%) in r²SCAN+rVV10, 0.18 (21%) in optB88-vdW and 0.27 (30%) in RPBE. These are too few for a pass.", "A lower arrangement may exist. A fragment that is no step's reactant has seldom had such a start.", "Of 161 random states and tops on covered faces, a search twice as long from another seed found one lower by over 0.1 eV for 29 (18%), by 1.12 eV at most, and only a higher one for 25. It found one for 1 of the 2 that had none.", "In 14 random cases with no spin in the narrower cells, VASP's r²SCAN+rVV10 gave the saddles' heights over their two ends within 0.008 eV of this program's on average (1.0% of their mean size), and 0.04 eV at worst."], "outcome": "The top is a saddle that was converged on DFT's forces, with a negative curvature along its mode. DFT relaxations from its two sides gave the structures before and after it. Those could stop at 0.05 eV/Å, so either may be a shelf and no true minimum.", "top_above_the_reactants_eV": {"covered": {"r²SCAN+rVV10": 0.41, "optB88-vdW": 0.32}, "clean": {"rev-vdW-DF2": 0.29, "r²SCAN+rVV10": 0.36, "optB88-vdW": 0.23, "RPBE": 0.07}}, "top_above_the_free_molecule_eV": {"covered": {"r²SCAN+rVV10": -3.86, "optB88-vdW": -3.53, "RPBE": -1.11, "signs": "agree"}, "clean": {"rev-vdW-DF2": -4.7, "r²SCAN+rVV10": -5.21, "optB88-vdW": -4.72, "RPBE": -2.8}}, "rise_of_the_top_from_the_clean_face_eV": {"r²SCAN+rVV10": 1.35, "optB88-vdW": 1.18, "RPBE": 1.69, "signs": "agree"}, "entrance": "PET-MAD pressed the molecule through the layer onto the slab and lifted it off in several ways, and DFT relaxed only the highest point of the lowest one or two, with the height of its centre held and springs that keep its bonds from stretching far, which can raise it. A point whose layer then moved by over 0.8 Å is passed over, so the easiest way in may be lower. It lay 4.7 Å from the slab, and at -0.32 eV against the free molecule in rev-vdW-DF2. So no clear barrier over the gas was seen, but the potential may hide one further in. The layer moved by up to 0.6 Å in that relaxation, so a point further in may lie higher.", "rates": {"about": "By transition-state theory, at kT/h over the highest in free energy of the top and the two sides, with no tunnelling, diffusion or count of equivalent paths. Where two fragments meet, a constant is per site, and is to be multiplied by both coverages. The adsorbate's atoms vibrate harmonically on a rigid slab, with imaginary modes and those under 50 cm⁻¹ raised to that, which understates the entropy of what is loosely bound. They leave out the layer's own vibrations and the entropy of its arrangements. The products apart have no energy here, so no rise to them is counted.", "°C": [200, 300, 400], "forward": {"rev-vdW-DF2_zero_point_change_to_the_top_eV": -0.01, "rev-vdW-DF2_prefactor_over_the_top_at_300_°C_per_s": "7.7e+12", "log10_rate_constant_per_s": {"rev-vdW-DF2": [8.5, 9.3, 9.8], "r²SCAN+rVV10": [8.6, 9.4, 9.9], "optB88-vdW": [9.5, 10.1, 10.6], "RPBE": [13.0, 13.1, 13.1], "range": [4.5, 3.8, 3.3], "range_without_RPBE": [1.0, 0.8, 0.8]}}, "from_the_gas": {"about": "Of an ideal gas that is trapped at every collision, and then either leaves or takes this step, on 15 sites a nm². It assumes a free way to where the path begins, which may be a ready hole in the layer, so the real chance may be orders of magnitude lower.", "collisions_per_site_and_s_at_10_Pa": [5700.0, 5200.0, 4800.0], "log10_chance_per_collision_if_the_way_in_is_free": {"rev-vdW-DF2": [0.0, 0.0, 0.0], "r²SCAN+rVV10": [0.0, 0.0, 0.0], "optB88-vdW": [0.0, 0.0, 0.0], "RPBE": [0.0, 0.0, 0.0], "range": [0.0, 0.0, 0.0], "range_without_RPBE": [0.0, 0.0, 0.0]}}}, "in_rev-vdW-DF2": {"apart": {"MoO2Cl2*": "Mo to 4 Mo; Cl to 2 Mo; Cl to 1 Mo; O to 2 Mo; O to 3 Mo", "O*": "O to 3 Mo"}, "along_the_path": {"before": {"eV_against_the_top_on_the_structures_mesh": -0.05, "parting_Mo1–O5_Å": 2.2, "bonded": "Mo to 4 Mo; Cl to 1 Mo; O to 2 Mo; O to 3 Mo"}, "top": {"eV_against_the_top_on_the_structures_mesh": 0.0, "parting_Mo1–O5_Å": 2.6, "bonded": "Mo to 5 Mo; Cl to 1 Mo; O to 2 Mo; O to 3 Mo"}, "after": {"eV_against_the_top_on_the_structures_mesh": -0.25, "parting_Mo1–O5_Å": 3.41, "bonded": "Mo to 4 Mo; Cl to 1 Mo; O to 2 Mo; O to 3 Mo"}}, "at_the_top": {"bonds_to_the_slab_Å": {"Mo1–Mo(s)": [2.37, 2.84, 3.19, 3.38, 3.44], "Cl3–Mo(s)": [2.53], "O4–Mo(s)": [2.1, 2.13], "O5–Mo(s)": [2.07, 2.08, 2.1]}, "own_bonds_Å": {"Mo1–Cl2": 2.27, "Mo1–Cl3": 2.39, "Mo1–O4": 1.91}, "bader_charge_e": -1.73, "bader_charges_e": {"Mo1": 1.3, "Cl2": -0.45, "Cl3": -0.5, "O4": -1.02, "O5": -1.06}, "work_function_eV": {"the_layer_alone": 6.35, "with_it": 6.24}, "wavenumbers_cm-1": "58i 71 82 114 140 185 208 264 279 303 375 379 412 474 580", "to_the_nearest_spectators_Å": ["O4–C(l) 2.70", "O5–C(l) 3.10", "O5–C(l) 3.17"], "structure_Å": "Mo1 0.00 0.00 1.93; Cl2 0.64 1.41 3.58; Cl3 1.39 -1.87 2.47; O4 -1.58 -0.99 1.52; O5 -1.60 1.92 1.20; Mo(s) -1.06 -2.19 -0.13; Mo(s) -1.97 0.35 -0.10; Mo(s) 1.69 -2.18 -0.03; Mo(s) 0.91 0.39 -0.22; Mo(s) -0.15 2.87 0.03; Mo(s) -2.90 2.90 -0.12; C(l) -4.18 -0.29 1.77; C(l) 0.46 4.23 1.34; C(l) -2.68 4.87 1.59"}}, "doubts": ["Some of these results are doubtful; see the notes after them."], "notes_on_the_results": {"doubts": ["On PET-MAD 8 of 56 starts of MoO2Cl2* broke up, so it may split where it reaches the slab, as most of those starts put it in a ready hole in the layer. Its state is only the lowest that stayed whole.", "On PET-MAD 51 of 64 starts of MoO2Cl2* on the clean face broke up, so it may split as it lands. Its state is only the lowest that stayed whole."]}, "run_times": ["a search for a fragment's layers with the learned potential PET-MAD (104 atoms): 2,762 s on 16 vCPUs (AMD EPYC).", "anneals by molecular dynamics, and relaxations with a learned potential, and not DFT (80 atoms): 121 s on one shared H100.", "relaxations with a learned potential, and not DFT (80 atoms): 1 s on one shared H100.", "rev-vdW-DF2 relaxation of a slab in our DFT code, 4 runs (80 atoms): 62 to 118 s each on 16 vCPUs (AMD EPYC).", "rev-vdW-DF2 single point on a slab in our DFT code, with a search for lower electronic states, 3 runs (80 to 85 atoms): 67 to 370 s each on 16 vCPUs (AMD EPYC, Intel Xeon).", "a search for a fragment's poses with the learned potential PET-MAD (69 atoms): 303 s on 16 vCPUs (AMD EPYC).", "a search for a step's saddles with the learned potential PET-MAD, 3 runs (69 to 85 atoms): 516 to 2,461 s each on 16 vCPUs (AMD EPYC, Intel Xeon).", "a search for a fragment's poses among spectators with the learned potential PET-MAD (85 atoms): 1,067 s on 16 vCPUs (Intel Xeon).", "rev-vdW-DF2 search for a saddle and its ends in our DFT code, with the learned potential PET-MAD choosing the steps (85 atoms): 2,099 s on 16 vCPUs (Intel Xeon).", "r²SCAN+rVV10 single point on a slab in our DFT code, with a search for lower electronic states, 2 runs (80 to 85 atoms): 118 to 211 s each on 16 vCPUs (AMD EPYC).", "optB88-vdW single point on a slab in our DFT code, with a search for lower electronic states, 2 runs (80 to 85 atoms): 43 to 252 s each on 16 vCPUs (AMD EPYC, Intel Xeon).", "RPBE single point on a slab in our DFT code, with a search for lower electronic states, 2 runs (80 to 85 atoms): 37 to 54 s each on 16 vCPUs (AMD EPYC).", "rev-vdW-DF2 force constants of an adsorbate by finite differences in our DFT code (85 atoms): 421 s on 16 vCPUs (AMD EPYC)."]}